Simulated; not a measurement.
{"formula": "Cd4TeSe3", "space_group": "R3m", "property": "point defect", "of": {"defect": "Te vacancy"}, "method": {"name": "r²SCAN+rVV10 supercell at one k-point, searched from several starting structures in PBEsol, corrected for its size, and set against HSE06's band edges", "program": "VASP 6.6.1, with our DFT code for the band edges and the permittivity, and pydefect 0.10.1 for the correction", "known_error": "Seven anion vacancies' levels were 0.6 eV from measured ones on average; formation energies were 0.5 eV off for Schottky and Frenkel pairs, nearly all in halides, and a like calculation of neutral oxygen vacancies was 0.8 eV off."}, "notes": ["Charges from +2 to 0 were calculated, in a supercell of 56 atoms whose images lie 11.6 Å apart. There, at one mean-value k-point, away from Γ, VASP relaxed seven defect structures with PBEsol, and then, with r²SCAN+rVV10, the best at each charge that the defect held. A relaxation stops, often at its first step in the second functional, once it is predicted to gain under 4 meV more in the first or 8 meV in the second, and that gain is counted. One that runs out of steps may have up to 50 meV left. The size correction (after Kumagai and Oba) uses a static permittivity of 9.8 to 10.0 by axis, from our DFT code's perturbation theory with r²SCAN. That functional gives this crystal a direct gap of only 0.53 eV, so the permittivity is a rough one, from a coarse k-mesh that avoids the points of high symmetry.", "The remaining notes are on the crystal's structure and ground state.", "The ground state's two gaps alone don't show whether spin–orbit coupling has inverted the bands.", "With spin–orbit coupling a gap in r²SCAN+rVV10 is usually too narrow, unless the bands are inverted, so it needn't be nearer the real one than the gap without."], "caution": "Some of these results are doubtful; see the notes after them.", "structure": {"cell": {"a": 4.388, "c": 42.991}, "sites": [["Cd", "3a", 0, 0, 0], ["Cd", "3a", 0, 0, 0.2419], ["Cd", "3a", 0, 0, 0.4943], ["Cd", "3a", 0, 0, 0.747], ["Te", "3a", 0, 0, 0.3074], ["Se", "3a", 0, 0, 0.0612], ["Se", "3a", 0, 0, 0.5559], ["Se", "3a", 0, 0, 0.8085]], "relaxed_in": "r²SCAN+rVV10", "starting_structure": "a calculated one from the Alexandria database"}, "values": {"host_band_gap_eV": 0.92, "stable_charges": [2, 0], "further_charges_may_be_stable": true, "transition_levels": [{"charges": "+2/0", "above_valence_band_eV": 0.15, "below_conduction_band_eV": 0.77}], "formation_energy_with_fermi_level_at_valence_band_top_eV": {"+2": 0.45, "0": 0.74}, "formation_energy_with_fermi_level_in_mid_gap_eV": 0.74, "growth_for_these_energies": {"favours_the_defect": "most", "chemical_potentials_from_elements_at_0_K_eV": {"Te": -1.03}, "in_equilibrium_with": ["the phases into which the crystal would decompose, in its place", "elemental Cd", "solid CdSe from the Materials Project"]}, "opposite_growth": {"chemical_potentials_from_elements_at_0_K_eV": {"Te": 0.0}, "in_equilibrium_with": ["the phases into which the crystal would decompose, in its place", "elemental Te"], "adds_to_formation_energy_eV": 1.03}}, "ground_state": {"method": "r²SCAN+rVV10", "program": "our DFT code", "energy_above_hull_meV_per_atom": 14, "magnetic_order": "none"}, "notes_on_the_results": {"notes": ["Aligned by the mean electrostatic potential, HSE06's valence-band top lies 0.22 eV below r²SCAN+rVV10's, and its conduction-band bottom 0.24 eV above r²SCAN+rVV10's, whose gap is 0.46 eV with the supercell's settings. These values leave out spin–orbit coupling, which narrows the ground state's gap by 0.26 eV. Unless it is said below, a deep level stays put while those edges move, so its depth changes by that edge's shift.", "The level (+2/0) takes more than one electron at once (negative U), and there the charge +1 lies at most 0.15 eV higher (as 0 with a free hole).", "At a charge of +2, its 4 nearest Cd (at first 2.77 to 2.82 Å away) move about 0.5 Å outwards. At a charge of 0, its 4 nearest Cd (at first 2.77 to 2.82 Å away) move by up to 0.6 Å outwards and 0.7 Å inwards.", "These energies put the crystal 14 meV per atom above its competing phases of other formulas, which is within the functional's error, so it is taken as level with them, which narrows the chemical potentials' range or fixes them.", "No run was made at a negative charge, since the search stops where PBEsol shows no level of the defect's own for more electrons, so such a state isn't ruled out. That near the valence-band top, and at so high a charge, (+2/0) may not lie in the gap at all, given the error of the correction for the cell's size.", "The level (+2/0) lies inside r²SCAN's own valence band, and would leave the gap if it moved with that edge to HSE06's.", "The remaining notes are on the crystal's structure and ground state.", "Another structure of this formula, one from the Materials Project in space group Pmm2, lies 6 meV per atom below the crystal.", "In r²SCAN+rVV10, a gap as narrow as this crystal's is often half the real one, or less."]}, "run_times": {"this_property": ["Our DFT code, r²SCAN single point, 2 runs (8 atoms): 10 s (49 k-points) and 12 s (196 k-points) on 4 vCPUs (AMD EPYC).", "Our DFT code, r²SCAN single point with band energies, 3 runs (8 atoms): from 11 s (100 k-points, bands at 4 k-points) to 22 s (98 k-points, bands at 59 k-points) on 4 vCPUs (AMD EPYC), summing to 45 s.", "Our DFT code, HSE06 single point (8 atoms, 100 k-points): 40 min on 16 vCPUs (AMD EPYC).", "Our DFT code, r²SCAN DFPT permittivity and Born charges with their ground state (8 atoms, 49 k-points): 7.3 min on 4 vCPUs (AMD EPYC).", "Our DFT code, r²SCAN DFPT Γ-point phonons with their ground state (8 atoms, 49 k-points): 9.7 min on 16 vCPUs (AMD EPYC).", "pydefect, finite-size charge corrections, 5 runs: 2 to 3 s each on 4 vCPUs, summing to 13 s.", "Its runs, timed or not, include those on the perfect crystal, and any on an element, but not those behind its hull of competing phases."]}}